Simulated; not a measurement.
{"reaction": "SiCl3(NHEt) → SiCl3(NH2) + C2H4", "what": "Loss of an alkene from NHEt in trichloro(ethylamino)silane, in the gas", "ligands": {"NHEt": "ethylamido", "NH2": "amido"}, "about": "Each species is calculated as one uncharged molecule in vacuum, in its lowest form found, whatever its form in a real solid, liquid or vapour. Molecules are chosen to fill series, and some have never been made.", "series": ["Loss of an alkene from NHEt in MCl3(NHEt), in the gas", "Loss of an alkene from X in SiCl3X, in the gas", "Loss of an alkene from NHEt in Si(NHEt)Z3, in the gas"], "method": {"program": "The DFT code, in Gaussian basis sets, with all electrons and scalar relativity (X2C).", "structures": "Shapes, conformers and spins were searched with the learned potential OrbMol-v2. The lowest few of each spin were then relaxed in PBE0-D3(BJ), which also gave the harmonic vibrations. That used x2c-TZVPPall on C and H, and the energies' basis on other atoms.", "energies": "Single points on those structures, each with a search for lower electronic states, in x2c-TZVPPall (quadruple zeta from K on) with added diffuse functions, and with no counterpoise correction. Open shells are unrestricted, and so is a singlet where that lowers it. Each species has the spin that is lowest in ωB97M-V, which is the main method. ωB97M(2) is a double hybrid.", "CCSD(T)": "On restricted Hartree–Fock orbitals, in x2c-TZVPPall, plus MP2's change on going to x2c-QZVPPall with added diffuse functions. Hf to Hg instead have cc-pwCVTZ-PP and cc-pwCVQZ-PP, with core potentials. The valence is correlated, with any shells just under it, and the rest is frozen. It isn't extrapolated to a complete basis.", "thermal_terms": "An ideal gas at 1 bar, of rigid rotors with PBE0-D3(BJ)'s unscaled harmonic vibrations. The entropy of modes under about 100 cm⁻¹ is damped by Grimme's formula. Only one conformer counts, so entropies and free energies of floppy molecules are rough. All the methods share these terms, and the spin–orbit shift.", "charges_and_bond_orders": "Intrinsic charges and spin populations come from the DFT code's own form of intrinsic atomic orbitals, and bond orders are Wiberg–Mayer indices in similar orbitals.", "spin_orbit_coupling": "Only degenerate radicals' first-order lowering is counted, from their PBE0 orbitals, or for a free atom from the DFT code's built-in PBE atom."}, "check_against_measurements": "This kind of step is unchecked, as the check had no such case. On 16 measured enthalpies of reductive elimination (of H2, CH4, SiH4 or a halogen, mostly from groups 13 and 14), ωB97M-V is off by a mean of 11 kJ/mol (3.7%), and passes the marks that were set beforehand.", "check_of_the_search": "Of 139 random reactions that were searched again, with 2.5 times the effort and other random starts, 0 of 263 species and 2 of 32 saddles came out over 4 kJ/mol lower. The largest fall in a barrier was 41 kJ/mol (13%). The reaction enthalpies moved by a mean of 0.1 kJ/mol (0.04%). That leaves out 1 whose repeat hadn't ended.", "products_less_reactants": {"enthalpy_at_298_K_kJ_per_mol": {"ωB97M-V": 71.2, "PBE0-D3(BJ)": 85.9, "r²SCAN-D4": 75.1, "ωB97M(2)": 73.3, "CCSD(T)": 67.6}, "agreement": "The 5 values agree on its sign. They span 18 kJ/mol, or 26% of ωB97M-V's.", "its_parts_kJ_per_mol": {"ωB97M-V electronic energy": 84.0, "spin–orbit shift": 0.0, "PBE0-D3(BJ) zero-point energy": -16.1, "heating to 298 K": 3.3}, "PBE0-D3(BJ)_entropy_at_298_K_J_per_mol_K": 158, "ωB97M-V_Gibbs_energy_at_1_bar_kJ_per_mol": {"298 K": 24, "500 K": -10, "700 K": -44}, "D3(BJ)_dispersion's_part_of_PBE0's_value_kJ_per_mol": 11.0}, "barrier": {"path": "One step, in the reactant's spin, in which a hydrogen moves from the alkyl group's second carbon to the ligand's donor atom, whose bond to that group breaks. No other mechanism was searched, and one may be faster.", "search": "It's the lowest found in 16 tries with the learned potential OrbMol-v2, refined in PBE0-D3(BJ). Only the potential's own saddle, which lies close by, was followed downhill to both sides.", "check_against_measurements": "This kind of step is unchecked, as the check had no such case. A check on 9 measured activation energies (of β-hydride elimination from alkyls of B, Al and Ga, and of the decay of SiH4, Si2H6 and GeH4) missed its marks, as only 5 gave a saddle in PBE0. With ωB97M-V added for such saddles, 9 of the same cases give one, and ωB97M-V is off by a mean of 10 kJ/mol (6.3%), and most on Si2H6, whose saddle lies under its products. Its changes between like molecules are 83% off, and too few are clear for a verdict.", "from_the_separate_reactants_to_the_saddle_without_tunnelling": {"enthalpy_at_298_K_kJ_per_mol": {"ωB97M-V": 308.5, "PBE0-D3(BJ)": 300.7, "r²SCAN-D4": 282.9, "ωB97M(2)": 311.2, "CCSD(T)": 309.9}, "agreement": "The 5 values agree on its sign. They span 28 kJ/mol, or 9% of ωB97M-V's.", "its_parts_kJ_per_mol": {"ωB97M-V electronic energy": 332.1, "spin–orbit shift": 0.0, "PBE0-D3(BJ) zero-point energy": -23.6, "heating to 298 K": 0.0}, "PBE0-D3(BJ)_entropy_at_298_K_J_per_mol_K": -1, "ωB97M-V_Gibbs_energy_at_1_bar_kJ_per_mol": {"298 K": 309, "500 K": 309, "700 K": 308}, "D3(BJ)_dispersion's_part_of_PBE0's_value_kJ_per_mol": -0.7}, "saddle_in_PBE0-D3(BJ)": {"imaginary_wavenumber_cm⁻¹": 2006, "breaking": [{"bond": "C–H", "length_Å": 1.347, "order": 0.42}, {"bond": "N–C", "length_Å": 2.086, "order": 0.44}], "forming": [{"bond": "N–H", "length_Å": 1.413, "order": 0.34}], "moving_hydrogen's_intrinsic_charge_e": 0.32, "centre's_intrinsic_charge_e": 1.23, "atoms_Å": "Si 0.000 0.000 0.000; Cl -0.933 -0.198 -1.811; Cl -0.184 1.962 0.561; Cl 1.991 -0.358 -0.285; C -2.708 -2.670 0.547; C -2.824 -1.349 0.999; N -0.757 -1.074 1.057; H -2.908 -2.879 -0.496; H -2.865 -3.477 1.251; H -1.434 -2.248 0.656; H -3.012 -0.534 0.313; H -2.964 -1.115 2.047; H -0.386 -1.095 2.002"}}, "rates": {"method": "Transition-state theory for this one path, with no tunnelling or recrossing. It's capped where the step or its reverse would outrun the collisions of hard spheres 5 Å across. It's the forward rate alone, in the high-pressure limit, so a small molecule at a reactor's pressure can be far slower, and a surface far faster. The rates aren't checked against measurements, and an error of 10 kJ/mol changes one 8-fold at 300 °C. The methods share their entropies, whose error can be tenfold too, and isn't in the spread.", "200 °C": {"log10_of_the_rate_per_s": {"ωB97M-V": -21.1, "PBE0-D3(BJ)": -20.3, "r²SCAN-D4": -18.3, "ωB97M(2)": -21.4, "CCSD(T)": -21.3}, "spread_across_methods_in_powers_of_ten": 3.1, "in_ωB97M-V": {"set_by": "the saddle", "ΔH_kJ_per_mol": 310, "log10_of_the_prefactor_of_exp(−ΔH/RT)_per_s": 13.1}}, "300 °C": {"log10_of_the_rate_per_s": {"ωB97M-V": -15.1, "PBE0-D3(BJ)": -14.4, "r²SCAN-D4": -12.7, "ωB97M(2)": -15.3, "CCSD(T)": -15.2}, "spread_across_methods_in_powers_of_ten": 2.6, "in_ωB97M-V": {"set_by": "the saddle", "ΔH_kJ_per_mol": 310, "log10_of_the_prefactor_of_exp(−ΔH/RT)_per_s": 13.2}}, "400 °C": {"log10_of_the_rate_per_s": {"ωB97M-V": -10.8, "PBE0-D3(BJ)": -10.2, "r²SCAN-D4": -8.8, "ωB97M(2)": -11.0, "CCSD(T)": -10.9}, "spread_across_methods_in_powers_of_ten": 2.2, "in_ωB97M-V": {"set_by": "the saddle", "ΔH_kJ_per_mol": 311, "log10_of_the_prefactor_of_exp(−ΔH/RT)_per_s": 13.3}}}, "species": [{"species": "SiCl3(NHEt)", "name": "trichloro(ethylamino)silane", "formula": "C2H6Cl3NSi", "spin": "singlet", "starts_relaxed": {"by the learned potential": 24, "by DFT, until clearly higher": 3}, "in_PBE0-D3(BJ)": {"bonds_to_the_centre": [{"ligand": "Cl", "count": 2, "distances_Å": {"Si–Cl": 2.033}, "bond_order": 0.9, "relaxed_force_constant_N_per_m": 295, "ligand's_intrinsic_charge_e": -0.3}, {"ligand": "Cl", "count": 1, "distances_Å": {"Si–Cl": 2.045}, "bond_order": 0.86, "relaxed_force_constant_N_per_m": 271, "ligand's_intrinsic_charge_e": -0.32}, {"ligand": "NHEt", "count": 1, "distances_Å": {"Si–N": 1.676}, "bond_order": 0.91, "relaxed_force_constant_N_per_m": 492, "ligand's_intrinsic_charge_e": -0.3}], "angles_degrees": {"Cl–Si–Cl": [105, 109, 110], "Cl–Si–N": [108, 111, 113]}, "centre's_charge_e": {"intrinsic": 1.24, "Bader": 3.02}, "dipole_moment_D": 2.7, "highest_filled_level_eV": -7.61, "orbital_gap_eV": 7.2, "zero_point_energy_kJ_per_mol": 233.4, "entropy_at_298_K_J_per_mol_K": 420, "strongest_harmonic_infrared_bands_[cm⁻¹,km/mol]": [[586, 200], [615, 178], [1165, 136], [1435, 82], [3043, 50]], "atoms_Å": "Si 0.000 0.000 0.000; Cl -1.738 -0.931 -0.492; Cl 0.767 0.962 -1.626; Cl -0.396 1.473 1.362; C 2.508 -0.996 2.575; C 2.399 -0.913 1.064; N 1.056 -1.168 0.574; H 3.532 -0.803 2.900; H 1.850 -0.266 3.050; H 2.225 -1.989 2.931; H 2.699 0.082 0.724; H 3.095 -1.614 0.594; H 0.692 -2.088 0.764"}}, {"species": "SiCl3(NH2)", "name": "aminotrichlorosilane", "formula": "H2Cl3NSi", "spin": "singlet", "starts_relaxed": {"by the learned potential": 24, "by DFT, until clearly higher": 3}, "in_PBE0-D3(BJ)": {"bonds_to_the_centre": [{"ligand": "Cl", "count": 2, "distances_Å": {"Si–Cl": 2.032}, "bond_order": 0.89, "relaxed_force_constant_N_per_m": 296, "ligand's_intrinsic_charge_e": -0.31}, {"ligand": "Cl", "count": 1, "distances_Å": {"Si–Cl": 2.043}, "bond_order": 0.86, "relaxed_force_constant_N_per_m": 280, "ligand's_intrinsic_charge_e": -0.32}, {"ligand": "NH2", "count": 1, "distances_Å": {"Si–N": 1.683}, "bond_order": 0.9, "relaxed_force_constant_N_per_m": 444, "ligand's_intrinsic_charge_e": -0.32}], "angles_degrees": {"Cl–Si–Cl": [107, 111], "Cl–Si–N": [108, 115]}, "centre's_charge_e": {"intrinsic": 1.26, "Bader": 3.02}, "dipole_moment_D": 2.35, "highest_filled_level_eV": -8.4, "orbital_gap_eV": 7.85, "zero_point_energy_kJ_per_mol": 83.2, "entropy_at_298_K_J_per_mol_K": 359, "strongest_harmonic_infrared_bands_[cm⁻¹,km/mol]": [[344, 141], [592, 360], [848, 89], [922, 120], [1567, 72]], "atoms_Å": "Si 0.000 0.000 0.000; Cl -0.602 -1.323 -1.420; Cl 0.268 1.853 -0.788; Cl -1.519 0.146 1.359; N 1.474 -0.527 0.618; H 2.049 0.090 1.168; H 1.614 -1.496 0.852"}}, {"species": "C2H4", "name": "ethylene", "formula": "C2H4", "smiles": "C=C", "spin": "singlet"}], "run_times": ["search over shapes, conformers and spins, with the learned potential OrbMol-v2, 3 runs (6 to 13 atoms): 14 to 63 s each on 4 vCPUs (AMD EPYC).", "PBE0-D3(BJ) relaxations and vibrations, in the DFT code (13 atoms): 173 s on 8 vCPUs (AMD EPYC).", "single points in four functionals, with PBE0's charges and bond orders, in the DFT code, 2 runs (13 atoms): 73 to 93 s each on 8 vCPUs (AMD EPYC).", "PBE0-D3(BJ) relaxations and vibrations, in the DFT code, 2 runs (6 to 7 atoms): 10 to 117 s each on 4 vCPUs (AMD EPYC).", "single points in four functionals, with PBE0's charges and bond orders, in the DFT code, 2 runs (6 to 7 atoms): 17 to 37 s each on 4 vCPUs (AMD EPYC).", "CCSD(T) in a triple-zeta basis, and MP2 in a quadruple-zeta one, in the DFT code, 2 runs (13 atoms): 97 to 116 s each on 16 vCPUs (AMD EPYC).", "CCSD(T) in a triple-zeta basis, and MP2 in a quadruple-zeta one, in the DFT code (7 atoms): 20 s on 8 vCPUs (AMD EPYC).", "CCSD(T) in a triple-zeta basis, and MP2 in a quadruple-zeta one, in the DFT code (6 atoms): 5 s on 4 vCPUs (AMD EPYC).", "search for the saddle point, with the learned potential OrbMol-v2 (13 atoms): 153 s on 4 vCPUs (AMD EPYC).", "PBE0-D3(BJ) saddle search and vibrations, in the DFT code (13 atoms): 68 s on 8 vCPUs (AMD EPYC)."]}